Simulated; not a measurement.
{"formula": "RbLiMgBr4", "space_group": "P2_1/m", "property": "relaxed structure and formation energy", "method": {"name": "r²SCAN+rVV10", "program": "dft"}, "notes": ["The hull is built from a list of measured and predicted phases of these elements, in the same method. Most of those were relaxed by a learned potential and then loosely by DFT, which in a few left the potential's cell as it was.", "A label such as Br1 counts that element's sites, in the structure's order.", "The formation energy is relative to bcc Rb, bcc Li, hcp Mg and solid Br₂.", "Our list of phases has no other structure of this formula, so none was compared.", "The gap of a halide in r²SCAN+rVV10 is typically 25 to 35% too narrow, by our tests."], "structure": {"cell": {"a": 6.521, "b": 7.52, "c": 8.987, "beta": 103.78}, "sites": [["Rb", "2e", 0.2249, 0.25, 0.074], ["Li", "2e", 0.3097, 0.25, 0.6633], ["Mg", "2e", 0.809, 0.25, 0.6582], ["Br", "2e", 0.4885, 0.25, 0.4455], ["Br", "2e", 0.6409, 0.25, 0.8867], ["Br", "4f", 0.0719, 0.0024, 0.7202]], "relaxed_in": "r²SCAN+rVV10", "before_relaxation": {"source": "a calculated one from the Alexandria database", "space_group": "P2_1/m", "cell": {"a": 6.664, "b": 8.177, "c": 9.305, "beta": 103.09}, "sites": [["Rb", "2e", 0.2215, 0.25, 0.0911], ["Li", "2e", 0.3014, 0.25, 0.6806], ["Mg", "2e", 0.8015, 0.25, 0.6797], ["Br", "2e", 0.4907, 0.25, 0.4705], ["Br", "2e", 0.625, 0.25, 0.8957], ["Br", "4f", 0.0588, 0.0198, 0.7284]]}}, "values": {"formation_energy_eV_per_atom": -1.749, "energy_above_hull_meV_per_atom": 67, "cohesive_energy_eV_per_atom": 3.21, "band_gap_eV": 4.55, "gap_is_direct": false, "least_direct_gap_eV": 4.57, "density_g_per_cm3": 3.39, "volume_Å3_per_atom": 30.57, "magnetic_order": "none", "dimensions_of_bonding": 3, "is_polar": false, "nearest_neighbours_Å": {"Mg–Br": 2.47, "Li–Br": 2.51, "Rb–Br": 3.37}, "neighbours": {"Rb": "9 Br at 3.37 to 3.86 Å and 1 Li at 3.86 Å", "Li": "4 Br (1 at 2.51, 2 at 2.55 and 1 at 2.57 Å) [LiBr₄, with angles of 94, 99, 106 and 125°]", "Mg": "4 Br (1 at 2.47, 2 at 2.50 and 1 at 2.55 Å) [MgBr₄, with angles of 96, 100, 103 and 125°]", "Br1": "1 Mg at 2.47 Å, 1 Li at 2.51 Å and 1 Rb at 3.37 Å", "Br2": "1 Mg at 2.55 Å, 1 Li at 2.57 Å and 4 Rb (1 at 3.52, 1 at 3.78 and 2 at 3.86 Å)", "Br3": "1 Mg at 2.50 Å, 1 Li at 2.55 Å and 2 Rb at 3.53 and 3.61 Å"}, "shortest_distances_of_other_pairs_Å": {"Li–Mg": 3.25}, "lowest_mixture_of_other_formulas": [{"formula": "RbMgBr3", "space_group": "P6_3/mmc", "share_of_atoms": 0.714, "formation_energy_eV_per_atom": -1.848, "structure_is_by_analogy": true}, {"formula": "LiBr", "space_group": "Fm-3m", "share_of_atoms": 0.286, "formation_energy_eV_per_atom": -1.736, "structure_is_from": "the Materials Project"}], "energy_above_that_mixture_meV_per_atom": 67}, "notes_on_the_results": {"notes": ["DFT reaches this structure both by itself and after a learned potential has taken the relaxation's first steps. No distortion of lower symmetry was looked for, except any that an order of spins or orbitals brings, so the crystal may be unstable against one.", "Through its 4 Br, Li shares edges with 2 Mg. Through its 4 Br, Mg shares edges with 2 Li. That count leaves out Rb.", "No moments survive from a start with parallel spins.", "The band gap is indirect, from the zone-boundary point k = (0, 0, 0.5) to Γ. The least direct gap lies at Γ. Here k is in the reciprocal axes of the conventional cell."], "on_the_method": {"known_error": "On compounds with a large volume per atom in our tests, it missed measured formation enthalpies by 0.06 eV per atom and volumes by 1.7% on average. Its competing phases and elements may have used any of our builds. Put on one zero, their energies agreed within 0.13 meV per atom in nine of ten, but about one magnetic run in fifty ended in another state."}}, "run_times": {"relaxation_and_ground_state": ["The learned potential PET-MAD, first guess at the structure, which DFT may not use (14 atoms): 9 s on 4 vCPUs (AMD EPYC).", "r²SCAN+rVV10 single point, 2 runs (14 atoms, 24 k-points, spin-polarised): 25 to 26 s each on 4 vCPUs (Intel Xeon).", "r²SCAN+rVV10 single point (14 atoms, 90 k-points): 8 s on 16 vCPUs (Intel Xeon).", "r²SCAN+rVV10 relaxation, 3 runs (14 atoms): from 3 s (18 k-points, 2 steps) to 9 s (24 k-points, 6 steps) on 16 vCPUs, summing to 18 s.", "r²SCAN+rVV10 single point with band energies, 2 runs (14 atoms, 24 k-points): 5 s (bands at 71 k-points) and 6 s (bands at 20 k-points) on 16 vCPUs.", "Together these used 14 vCPU-minutes."]}}